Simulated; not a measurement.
{"formula": "Ba2ZrSe2S2", "space_group": "I4/mmm", "property": "Bader charges", "method": {"name": "r²SCAN+rVV10, with Bader's analysis of the density", "program": "our DFT code", "known_error": "In our tests on over 100 crystals, our DFT code's and VASP's mean charges of an element differed by 0.01 e in the median, and by about 0.3 e at most, in perchlorates, where our DFT code's match a calculation with all the electrons."}, "notes": ["A Bader charge is not an oxidation state: in a salt it's usually smaller, and in an alloy it also counts how the atoms share the space.", "Our own script averages the atoms' charges, and gives any maximum of the density on a bond between two like atoms of a non-metal or metalloid to those atoms."], "caution": "The crystal's structure or ground state is in some doubt; see the notes after the results.", "structure": {"cell": {"a": 4.973, "c": 16.377}, "sites": [["Ba", "4e", 0, 0, 0.3614], ["Zr", "2a", 0, 0, 0], ["Se", "4e", 0, 0, 0.1654], ["S", "4c", 0, 0.5, 0]], "relaxed_in": "r²SCAN+rVV10", "starting_structure": "a calculated one, made by putting other elements into a structure from the Materials Project or the Crystallography Open Database and relaxing it with the learned potential PET-OMat"}, "values": {"mean_charges_e": {"Ba": 1.5, "Zr": 2.15, "Se": -1.3, "S": -1.28}, "mean_basin_volumes_Å3": {"Ba": 27.7, "Zr": 12.2, "Se": 40.8, "S": 26.6}}, "ground_state": {"method": "r²SCAN+rVV10", "program": "our DFT code", "energy_above_hull_meV_per_atom": 0, "magnetic_order": "none"}, "notes_on_the_results": {"notes": ["The remaining notes are on the crystal's structure and ground state.", "At its size, the gap in r²SCAN+rVV10 is typically 20 to 40% too narrow, by our tests, and can be under half the real one."]}, "run_times": {"this_property": ["Our DFT code, r²SCAN+rVV10 single point with Bader charges (7 atoms, 243 k-points): 18 s on 4 vCPUs (AMD EPYC)."]}}